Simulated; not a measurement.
{"material": "amorphous SiO₂/largely crystalline HfO₂ with an oxide layer of 75% Sn and 25% Nd", "family": "dipole layers between amorphous silica and largely crystalline hafnia", "design": {"dopant": "Sn", "codopant": "Nd", "share": 25}, "added_cations_1e14_per_cm2": {"Nd": 1.81, "Sn": 5.44}, "method": "Learned potentials made this structure. NEP89 quenched the two films, and PET-MAD relaxed them, and then, with every mass set to 25 u, melted the middle of the stack at 5000 K, held it at 3200 K for 4.5 ps, cooled it to 1400 K in 9 ps and then to 100 K, and relaxed it. r²SCAN in our DFT code at 500 eV (PAW, Γ point, dipole correction) then relaxed it for up to 12 steps, towards 0.12 eV/Å. Atoms tagged 0 stayed where the potentials put them, and those tagged 2 moved as one body. The undoped stacks' and crystalline oxides' values were calculated beforehand in our DFT code, with the same PAW files. A threshold shift is the vacuum step of a blank, which is the same stack with a layer of HfO₂, less this stack's. The learned potential is poor for open 4f shells, so it melted La in place of Nd, and only the DFT relaxation tells the two apart. There Nd is trivalent, with its 4f electrons held in the core, so their levels are left out of the gap.", "check_against_measurements": "This method missed its check: for six elements, differences between mean shifts were 0.32 V off, where 0.25 was allowed and predicting no change gives 0.44. That supports a large change's direction, and not its size. The other quantities are unchecked. No measured shift was compared for Nd. No measured shift was compared for Sn.", "limits": "There is no silicon channel, gate metal or fixed charge, and the layer was put at the interface by hand. The potentials have no explicit long-range electrostatics. PET-MAD's energies favour large dipoles more than r²SCAN's do, so it probably exaggerates differences between layers. The slab's free faces can set its gap. The melt's height is fixed by an assumed volume for each oxide, which the added thickness mostly repeats.", "note": "This is one small glass. Its step scatters from glass to glass by 0.6 to 1.2 V, depending on the layer, so only the mean of many is a prediction. A state's shares are as our DFT code divides it among the atoms, and another division would give other shares.", "caution": "Some of these results are doubtful; see the notes after them.", "zero_of_the_shifts": "The blank only adds HfO₂ to HfO₂, which should shift nothing, yet its vacuum step lies 0.26 ± 0.05 V from that of the stack with no layer, for an unknown cause. So the zero of these shifts is unsure by about that much, and those from the blank were mostly more negative than the measured ones. This layer's mean shift is negative from the blank and positive from the stack with no layer, so the calculation doesn't show which way it moves a threshold.", "threshold_shift_of_all_cells_V": {"mean": -0.174, "standard_error": 0.07, "cells": 122, "mean_from_the_stack_with_no_layer": 0.072}, "r2SCAN": {"vacuum_step_hafnia_less_silica_eV": -2.408, "slab_gap_eV": 2.783, "highest_filled_state_shares": {"Si": 0.02, "O": 0.96, "Hf": 0.02, "Nd": 0.0, "Sn": 0.01}, "lowest_empty_state_shares": {"Si": 0.04, "O": 0.56, "Hf": 0.01, "Nd": 0.01, "Sn": 0.37}, "threshold_shift_V": 0.613, "largest_force_left_eV_per_angstrom": 0.104, "dopants": {"Nd": {"effective_coordination_number": 5.43, "oxygen_bond_angstrom": 2.435, "share_of_its_oxygens_on_Si": 0.08, "share_of_its_oxygens_on_Hf": 0.92}, "Sn": {"effective_coordination_number": 4.93, "oxygen_bond_angstrom": 2.034, "share_of_its_oxygens_on_Si": 0.42, "share_of_its_oxygens_on_Hf": 0.62}}, "Si_O_Si_bridges": 41, "oxygens_on_one_Si": 14, "O_O_bonds": 0}, "structure_from_the_learned_potentials": {"cell_angstrom": [10.5, 10.5, 29.0], "elements": "Si O O Si O O Si O O O O O O O O O O O Si Si O Si O O O O Si Si O O Si O O Si Si O Si O Si Si O O O O Si Si O O O O O O O Si Si O O O Si Si Si O O Si O O O Si O O O Si O O O O Hf O O O O Hf O O O O Hf O O O O O O Hf O Hf O O Hf O O O O Hf Hf Hf Hf Hf O Hf Hf Hf Hf O Hf Hf Hf O Hf O O O O Hf O Hf O O O O O O O O O O Hf O O Hf O Hf O O O Nd O O Sn O Sn Sn O Nd O O O O O O O Sn O Sn O Sn O", "tags": "00100110100011011001000010011011101100100111100001101101110010010111010111121121111211222212122221221222112121112122112211122111221212221122211211111111111111111111111", "positions_angstrom": [[9.808, 4.388, 5.859], [6.827, 3.411, 7.653], [3.184, 4.962, 15.465], [0.954, 9.727, 6.306], [6.502, 7.398, 5.31], [4.985, 6.908, 9.703], [3.001, 4.495, 9.052], [2.878, 5.903, 8.215], [8.492, 7.35, 9.668], [0.759, 0.532, 5.321], [5.803, 4.938, 5.862], [9.678, 7.114, 7.314], [7.864, 4.937, 12.353], [6.819, 8.118, 12.41], [9.866, 4.404, 7.474], [2.975, 8.345, 9.111], [0.043, 1.221, 11.378], [4.779, 7.23, 7.148], [6.358, 0.833, 6.294], [9.328, 1.812, 10.511], [8.28, 4.0, 5.465], [10.03, 7.358, 5.751], [0.396, 3.266, 5.366], [7.738, 0.859, 7.193], [6.406, 4.001, 10.285], [0.888, 8.255, 5.625], [6.811, 3.658, 6.056], [9.985, 6.954, 10.225], [1.782, 9.676, 11.226], [4.859, 0.7, 7.011], [0.085, 4.179, 8.879], [2.2, 7.093, 11.322], [6.127, 3.048, 12.859], [3.263, 0.778, 7.445], [5.815, 3.229, 8.95], [3.156, 4.739, 10.645], [3.914, 7.117, 8.491], [10.159, 9.804, 7.328], [4.611, 0.692, 10.068], [6.037, 6.415, 6.506], [4.265, 3.652, 8.472], [1.612, 0.65, 13.364], [5.758, 1.679, 9.438], [1.622, 3.713, 8.752], [3.007, 5.766, 11.904], [0.844, 1.93, 6.171], [7.196, 6.24, 7.664], [6.655, 10.052, 5.313], [10.175, 5.834, 5.185], [10.075, 9.612, 12.86], [0.038, 5.56, 9.699], [2.39, 1.992, 6.734], [0.42, 8.144, 9.689], [0.744, 0.023, 12.173], [7.415, 8.677, 5.708], [8.444, 2.366, 15.141], [9.768, 3.134, 9.746], [3.323, 0.799, 9.05], [9.21, 0.554, 7.84], [8.287, 7.394, 8.083], [9.389, 9.347, 14.3], [6.299, 2.237, 5.45], [8.869, 8.301, 5.063], [1.883, 8.33, 10.313], [10.222, 1.77, 7.371], [9.893, 6.941, 11.817], [8.136, 2.337, 11.467], [7.116, 3.605, 11.712], [7.6, 8.695, 7.35], [8.979, 0.631, 9.439], [2.43, 9.941, 6.974], [2.515, 3.968, 14.37], [1.576, 0.485, 17.808], [2.389, 2.668, 19.857], [4.41, 6.438, 12.384], [6.336, 9.015, 23.925], [4.572, 6.154, 19.618], [6.488, 7.964, 19.298], [2.838, 9.018, 23.927], [9.954, 5.388, 20.336], [8.288, 4.099, 18.712], [4.578, 0.803, 16.718], [10.042, 10.262, 20.234], [4.583, 6.612, 21.923], [3.502, 7.889, 19.538], [7.92, 6.381, 17.512], [4.581, 2.614, 23.499], [9.834, 6.576, 23.884], [1.084, 9.337, 22.114], [2.834, 3.763, 23.937], [6.39, 10.265, 20.334], [6.332, 1.321, 23.87], [6.342, 2.757, 20.363], [2.835, 10.452, 22.394], [1.077, 1.366, 21.914], [6.336, 10.452, 22.397], [4.58, 1.362, 21.913], [6.128, 7.797, 15.263], [9.836, 10.456, 22.4], [9.836, 9.02, 23.932], [10.302, 2.616, 19.903], [4.586, 9.335, 22.108], [8.085, 1.365, 21.918], [4.586, 7.868, 23.504], [1.144, 1.046, 19.63], [8.117, 9.514, 19.425], [1.082, 2.614, 23.504], [8.215, 2.521, 19.891], [6.329, 3.763, 23.927], [1.034, 4.254, 19.645], [8.132, 6.104, 19.481], [3.604, 0.934, 13.331], [8.087, 7.868, 23.504], [6.362, 5.506, 20.327], [6.333, 5.203, 22.403], [2.833, 5.204, 22.409], [4.626, 4.561, 16.707], [5.395, 0.723, 14.488], [1.085, 7.87, 23.509], [9.833, 1.324, 23.875], [10.081, 1.947, 16.958], [2.685, 10.259, 20.304], [5.036, 9.373, 17.508], [9.835, 5.206, 22.41], [8.088, 6.614, 21.922], [8.472, 0.751, 16.546], [4.062, 2.663, 16.76], [9.277, 7.849, 19.552], [8.085, 4.088, 22.117], [8.089, 9.337, 22.112], [2.66, 5.443, 20.292], [2.835, 6.575, 23.88], [5.238, 9.705, 10.23], [2.83, 1.321, 23.865], [1.084, 4.09, 22.122], [6.338, 6.573, 23.875], [4.663, 9.538, 19.487], [6.529, 1.384, 16.553], [4.58, 4.085, 22.112], [8.083, 2.617, 23.504], [9.832, 3.765, 23.936], [4.474, 2.59, 19.921], [0.685, 4.812, 17.856], [1.081, 6.617, 21.926], [7.924, 9.348, 17.4], [9.389, 4.217, 16.588], [2.194, 4.965, 13.079], [4.073, 1.257, 11.473], [5.019, 8.055, 11.335], [3.001, 0.446, 15.453], [6.134, 9.297, 14.047], [1.199, 1.225, 15.925], [6.298, 4.229, 15.72], [1.104, 7.964, 19.967], [3.55, 2.823, 13.87], [10.174, 10.173, 15.501], [4.484, 0.981, 18.794], [4.497, 9.35, 12.919], [8.246, 0.992, 18.652], [4.447, 4.254, 18.809], [5.009, 6.404, 17.627], [8.248, 6.793, 12.79], [7.928, 10.118, 14.503], [6.532, 2.536, 14.719], [1.235, 3.155, 15.073], [6.484, 7.8, 17.199], [9.046, 7.735, 14.382]]}, "structure_after_r2SCAN": {"cell_angstrom": [10.5, 10.5, 29.0], "elements": "Si O O Si O O Si O O O O O O O O O O O Si Si O Si O O O O Si Si O O Si O O Si Si O Si O Si Si O O O O Si Si O O O O O O O Si Si O O O Si Si Si O O Si O O O Si O O O Si O O O O Hf O O O O Hf O O O O Hf O O O O O O Hf O Hf O O Hf O O O O Hf Hf Hf Hf Hf O Hf Hf Hf Hf O Hf Hf Hf O Hf O O O O Hf O Hf O O O O O O O O O O Hf O O Hf O Hf O O O Nd O O Sn O Sn Sn O Nd O O O O O O O Sn O Sn O Sn O", "tags": "00100110100011011001000010011011101100100111100001101101110010010111010111121121111211222212122221221222112121112122112211122111221212221122211211111111111111111111111", "positions_angstrom": [[9.808, 4.388, 5.859], [6.827, 3.411, 7.653], [3.367, 4.908, 15.382], [0.954, 9.727, 6.306], [6.502, 7.398, 5.31], [4.998, 6.88, 9.681], [3.0, 4.495, 9.039], [2.878, 5.903, 8.215], [8.5, 7.356, 9.666], [0.759, 0.532, 5.321], [5.803, 4.938, 5.862], [9.678, 7.114, 7.314], [7.826, 4.863, 12.421], [6.932, 8.111, 12.295], [9.866, 4.404, 7.474], [2.968, 8.331, 9.114], [0.096, 1.234, 11.375], [4.779, 7.23, 7.148], [6.358, 0.833, 6.294], [9.373, 1.817, 10.504], [8.28, 4.0, 5.465], [10.03, 7.358, 5.751], [0.396, 3.266, 5.366], [7.738, 0.859, 7.193], [6.404, 3.965, 10.29], [0.888, 8.255, 5.625], [6.811, 3.658, 6.056], [9.973, 6.948, 10.254], [1.902, 9.727, 11.225], [4.859, 0.7, 7.011], [0.096, 4.199, 8.875], [2.275, 7.13, 11.368], [6.16, 2.914, 12.841], [3.263, 0.778, 7.445], [5.815, 3.218, 8.937], [3.164, 4.752, 10.627], [3.914, 7.117, 8.491], [10.159, 9.804, 7.328], [4.658, 0.656, 10.002], [6.037, 6.415, 6.506], [4.265, 3.652, 8.472], [1.678, 0.686, 13.373], [5.788, 1.657, 9.382], [1.626, 3.708, 8.747], [3.076, 5.774, 11.887], [0.844, 1.93, 6.171], [7.196, 6.24, 7.664], [6.655, 10.052, 5.313], [10.175, 5.834, 5.185], [10.214, 9.54, 12.775], [0.081, 5.602, 9.658], [2.39, 1.992, 6.734], [0.415, 8.181, 9.821], [0.829, 0.045, 12.15], [7.415, 8.677, 5.708], [8.689, 2.302, 15.027], [9.787, 3.161, 9.765], [3.332, 0.78, 9.044], [9.21, 0.554, 7.84], [8.287, 7.394, 8.083], [9.56, 9.242, 14.218], [6.299, 2.237, 5.45], [8.869, 8.301, 5.063], [1.916, 8.347, 10.35], [10.222, 1.77, 7.371], [9.849, 6.802, 11.836], [8.169, 2.306, 11.461], [7.117, 3.546, 11.704], [7.6, 8.695, 7.35], [9.005, 0.637, 9.443], [2.43, 9.941, 6.974], [2.65, 3.944, 14.3], [2.076, 0.55, 17.58], [2.868, 2.544, 19.722], [4.502, 6.4, 12.35], [6.815, 8.886, 23.726], [5.032, 6.039, 19.437], [6.865, 7.834, 19.081], [3.317, 8.888, 23.728], [10.409, 5.241, 20.139], [8.768, 3.946, 18.48], [4.772, 0.691, 16.587], [10.544, 10.091, 20.017], [5.062, 6.483, 21.724], [3.912, 7.756, 19.37], [8.321, 6.241, 17.279], [5.06, 2.485, 23.3], [10.314, 6.447, 23.685], [1.564, 9.207, 21.915], [3.314, 3.634, 23.738], [6.839, 10.103, 20.146], [6.811, 1.192, 23.671], [6.822, 2.65, 20.216], [3.314, 10.322, 22.195], [1.556, 1.237, 21.715], [6.816, 10.323, 22.198], [5.06, 1.232, 21.714], [6.478, 7.653, 15.033], [10.315, 10.327, 22.201], [10.315, 8.89, 23.733], [10.766, 2.483, 19.735], [5.065, 9.205, 21.909], [8.564, 1.236, 21.719], [5.066, 7.739, 23.305], [1.615, 0.948, 19.438], [8.55, 9.357, 19.238], [1.561, 2.485, 23.305], [8.68, 2.403, 19.702], [6.809, 3.634, 23.728], [1.51, 4.131, 19.465], [8.606, 5.941, 19.239], [3.741, 0.882, 13.254], [8.567, 7.739, 23.305], [6.847, 5.389, 20.121], [6.812, 5.074, 22.204], [3.312, 5.074, 22.21], [4.873, 4.474, 16.544], [5.57, 0.662, 14.384], [1.564, 7.741, 23.31], [10.312, 1.194, 23.676], [10.375, 1.788, 16.788], [3.102, 10.097, 20.096], [5.371, 9.246, 17.292], [10.314, 5.077, 22.211], [8.567, 6.485, 21.723], [8.715, 0.652, 16.406], [4.33, 2.561, 16.589], [9.73, 7.699, 19.3], [8.565, 3.959, 21.918], [8.568, 9.208, 21.912], [3.141, 5.301, 20.108], [3.314, 6.446, 23.681], [5.277, 9.669, 10.171], [3.31, 1.192, 23.666], [1.563, 3.96, 21.923], [6.817, 6.443, 23.676], [5.102, 9.394, 19.286], [6.769, 1.271, 16.434], [5.059, 3.956, 21.913], [8.562, 2.488, 23.305], [10.311, 3.636, 23.737], [4.952, 2.48, 19.757], [1.155, 4.617, 17.673], [1.56, 6.488, 21.727], [8.259, 9.217, 17.224], [9.872, 4.051, 16.375], [2.273, 4.962, 13.056], [4.146, 1.227, 11.407], [5.089, 8.025, 11.294], [3.222, 0.278, 15.285], [6.285, 9.261, 13.944], [1.434, 1.1, 15.688], [6.511, 4.179, 15.54], [1.556, 7.929, 19.843], [3.616, 2.76, 13.783], [10.39, 10.039, 15.397], [4.912, 0.858, 18.659], [4.599, 9.292, 12.886], [8.648, 0.84, 18.509], [4.918, 4.131, 18.636], [5.366, 6.302, 17.432], [8.232, 6.707, 12.868], [8.109, 10.04, 14.405], [6.766, 2.444, 14.652], [1.367, 3.14, 15.008], [6.866, 7.649, 16.98], [9.223, 7.646, 14.346]]}, "notes_on_the_results": {"known_limit": "Where our DFT code holds a lanthanide's 4f shell in the core, it uses pslibrary's PAW files with an added f projector. That projector was set by agreement with VASP, so a repeat in VASP isn't wholly independent. "}, "run_times": ["melt and quench of 2 cells with the learned potential PET-MAD, 64 runs (167 atoms): 2,183 to 5,127 s each on 4 vCPUs (AMD EPYC, Intel Xeon).", "r²SCAN relaxation in our DFT code, 128 runs (167 atoms): 126 to 1,354 s each on 16 vCPUs (AMD EPYC, Intel Xeon).", "HSE06 single point in our DFT code, 3 runs (167 atoms): 932 to 1,155 s each on 16 vCPUs (Intel Xeon)."]}